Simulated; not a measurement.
{"property": "cleavage", "host": "Pt2Si", "host_structure": "ThH2-type", "plane": "(1 0 1)", "series": ["The cleavage of ThH2-type Pt2Si", "The cleavage of ThH2-type crystals on (1 0 1)"], "definition": "The work of separation is the energy to part the crystal at a cut, per unit area, and so is the sum of the two new faces' energies. The rigid one moves the two sides apart with no atom relaxed, and the traction is its slope with the opening. The cut is the one with the lowest relaxed work that was found in the plane's own cell, and the lowest work also counts any wider cell that was searched. Griffith's toughness is the stress intensity at which a sharp mode-I crack on this plane releases the lowest work, by anisotropic elasticity in plane strain. It is given as a range over the directions of the crack's front. It leaves out lattice trapping and plastic flow, so a ductile metal's real toughness is far higher. The z axis is the plane's normal, so a slab's upper face is (1 0 1).", "method": "r²SCAN in VASP 6.6.1 (a patched build), on 15 atoms that are 16.4 Å thick, in a cell of 3.94 × 4.08 Å at 61°, with about 12.5 Å of vacuum once they're apart. The learned potential PET-MAD ranked 5 cuts of the plane's own cell, and searched the lowest for other forms, in 40 relaxations from shakes and bursts of heat. It searched 2 doubled cells and the 2×2 one likewise, for reconstructions and stepped cuts, in 467 more. r²SCAN then relaxed the starts that are listed, and every value and structure here is DFT's. No atom was added or removed, and a reconstruction of a longer period would be missed. Proposed forms in which a layer peels off were left out, since in a metastable crystal they begin another phase. So were clean faces on which the search's heat or hard shakes had put an atom on another element's site, or sunk one metal below another, which takes diffusion. The slab's middle, with 3 of its atoms, was held as in the crystal. The rest was relaxed on 60 k-points, and the energy is on 144 k-points, with Methfessel–Paxton smearing of 0.2 eV and, where its faces differ, a dipole correction. A relaxation had that only if the slab has a gap and its two vacuum levels differ by over 1 eV. The closed cell has the same points in the plane, and its cut was opened by lengthening its third vector, with fewer points along that as it opens, which can move the curve's tail by up to 3% of the work. All values are from plane waves to 600 eV and the PAW datasets Pt_sv_GW and Si. Stresses were corrected for the basis's Pulay stress. Moments, parallel on each face, were tried on any d elements among the atoms that lose bonds. A magnetic state is given if it's over 4 meV lower, so where moments are just setting in, a traction can be too high by a few per cent of the peak. PBEsol, RPBE and r²SCAN+rVV10 repeated the key energies, and the traction at r²SCAN's peak, as single points on its structures, strained to their own lattices, but for r²SCAN+rVV10, which is on r²SCAN's. The other functionals had the starting moments of r²SCAN's magnetic states, and tried no others. Bader's charges are from critic2. Neighbours are listed out to 3.01 Å, or to 1.22 times the nearest one's distance if that is more, and gaps are those on the k-mesh. There is no spin–orbit coupling, zero-point motion or temperature.", "known_errors": "The main method missed its check against published measurements, most of them taken from abstracts or at second hand: Griffith's toughness was off by 64% (1.3 MPa√m) at the median of 12 measured planes of metallic crystals, and too low in 9, as plastic flow adds to the real one, and the order was right in 60% of the pairs whose measurements differ by over 30%. The plane of lowest toughness was one that is seen to cleave most readily in 36 of 47 crystals. In a sample of planes, a finer k-mesh or a thicker slab moved the work by under 1%, but by 3% where a face reconstructs deeply. Single points in a second code, our DFT code, on the same structures gave most works within 2%, and all within about 4%. With dispersion a slab still attracts its images: twice the vacuum raised such functionals' works by up to 0.013 J/m², which is 3% of a layered crystal's. A harder search of the wider cells was then added wherever a wider form competes, except in metallic elements, but such a plane may have a still lower one. The traction is that of the cut of the lowest rigid work, and on the learned potential another cut's peak is over 10% lower in 4% of planes.", "rigid_work_of_separation_J_per_m2": {"r2SCAN": 3.29, "PBEsol": 3.53, "RPBE": 2.49, "r2SCAN+rVV10": 3.92}, "relaxed_work_of_separation_J_per_m2": {"r2SCAN": 2.81, "PBEsol": 3.04, "RPBE": 2.11, "r2SCAN+rVV10": 3.4}, "agreement_on_the_lowest_work": "The methods span 1.29 J/m², or 45% of their mean size.", "peak_traction_GPa": {"r2SCAN": 24.6, "PBEsol": 26.3, "RPBE": 20.6, "r2SCAN+rVV10": 26.4}, "agreement_on_the_traction": "The methods span 5.8 GPa, or 24% of their mean size.", "opening_at_the_peak_r2SCAN_ang": 0.45, "Griffith_toughness_r2SCAN_MPa_sqrt_m": [0.74, 0.81], "stiffness_along_the_normal_r2SCAN_GPa": 305, "cut": {"bonds_broken_in_the_cell": "2 Pt–Si of 2.47 Å, 2 Pt–Pt of 2.79 Å, 1 Pt–Pt of 2.98 Å", "outermost_atoms": "1 Pt on both faces", "gap_between_its_atomic_planes_ang": 1.64, "bonds_broken_per_nm2": 35.5, "rigid_work_per_broken_bond_r2SCAN_eV": 0.58}, "perfect_crystal_r2SCAN": {"space_group": "I4/mmm (139)", "conventional_cell_to_which_the_indices_refer": {"a_ang": 3.943, "c_ang": 5.959}, "atoms": [{"element": "Pt", "neighbours_ang": "4 Si at 2.471, 4 Pt at 2.788, 2 Pt at 2.979", "bader_charge_e": -0.8}, {"element": "Si", "neighbours_ang": "8 Pt at 2.471", "bader_charge_e": 1.59}]}, "rigid_opening_r2SCAN": {"columns": ["opening_ang", "energy_J_per_m2", "traction_GPa"], "rows": ["0 | 0.0 | 0.1", "0.15 | 0.133 | 15.7", "0.3 | 0.43 | 22.7", "0.45 | 0.789 | 24.6", "0.6 | 1.153 | 23.7", "0.8 | 1.598 | 20.6", "1.05 | 2.064 | 15.9", "1.4 | 2.521 | 10.5", "1.9 | 2.906 | 5.4", "2.6 | 3.146 | 2.0", "3.6 | 3.253 | 0.46", "apart | 3.286 | –"]}, "starts_on_the_coarser_mesh_r2SCAN": [{"start": "the rigid cut", "work_J_per_m2": 2.81, "ended": "as the one given"}, {"start": "a shake of the best", "work_J_per_m2": 2.81}], "relaxed_slab_r2SCAN": {"work_function_eV": 5.01, "outermost_atoms_of_either_face": [{"element": "Pt", "depth_ang": 0.0, "moved_outwards_ang": -0.25, "moved_sideways_ang": 0.29, "neighbours_ang": "2 Si at 2.370, 1 Si at 2.418, 2 Pt at 2.717, 1 Pt at 2.776", "bader_charge_e": -0.94}, {"element": "Si", "depth_ang": 0.52, "moved_outwards_ang": 0.05, "moved_sideways_ang": 0.25, "neighbours_ang": "2 Pt at 2.370, 1 Pt at 2.418, 2 Pt at 2.468, 1 Pt at 2.514, 1 Pt at 2.577", "bader_charge_e": 1.56}, {"element": "Pt", "depth_ang": 1.44, "moved_outwards_ang": -0.05, "moved_sideways_ang": 0.18, "neighbours_ang": "1 Si at 2.431, 2 Si at 2.468, 1 Si at 2.577, 2 Pt at 2.717, 1 Pt at 2.776, 2 Pt at 2.804, 1 Pt at 2.858", "bader_charge_e": -0.67}], "structure": {"cell_ang": [[3.943, 0.0, 0.0], [1.972, 3.573, 0.0], [0.0, 0.0, 27.3]], "atoms_ang": ["Pt 0.000 -0.440 6.503", "Si 0.000 1.923 7.019", "Pt -1.972 0.757 7.939", "Pt 0.000 1.957 9.532", "Si 0.000 4.312 10.371", "Pt -1.972 3.089 11.181", "Pt 0.000 4.197 12.827", "Si 0.000 6.528 13.649", "Pt -1.972 5.285 14.471", "Pt 0.000 6.394 16.116", "Si 0.000 8.744 16.927", "Pt -1.972 7.526 17.765", "Pt 0.000 8.726 19.358", "Si 0.000 11.133 20.279", "Pt -1.972 9.923 20.794"]}}, "run_times": ["r²SCAN relaxation of the crystal, in VASP (3 atoms): 499 s on 16 vCPUs (Intel Xeon).", "a search of cuts and their faces on the learned potential PET-MAD (15 atoms): 152 s on 16 vCPUs (AMD EPYC).", "r²SCAN relaxation of a slab, in VASP (15 atoms): 2,166 s on 16 vCPUs (AMD EPYC).", "r²SCAN trial of moments, in VASP (15 atoms): 865 s on 16 vCPUs (AMD EPYC).", "r²SCAN relaxation of a slab, from a shake, in VASP (15 atoms): 1,325 s on 16 vCPUs (AMD EPYC).", "r²SCAN single point of the closed cell, in VASP (15 atoms): 760 s on 16 vCPUs (AMD EPYC).", "r²SCAN single point of a slab, in VASP, 2 runs (15 atoms): 545 to 2,676 s each on 16 vCPUs (AMD EPYC).", "r²SCAN single point of a partly opened cut, in VASP, 10 runs (15 atoms): 573 to 934 s each on 16 vCPUs (AMD EPYC, Intel Xeon).", "PBEsol relaxation of the crystal, in VASP (3 atoms): 87 s on 16 vCPUs (AMD EPYC).", "PBEsol single point of the closed cell, in VASP (15 atoms): 282 s on 16 vCPUs (AMD EPYC).", "PBEsol single point of a slab, in VASP, 2 runs (15 atoms): 243 to 304 s each on 16 vCPUs (AMD EPYC).", "PBEsol single point of a partly opened cut, in VASP (15 atoms): 476 s on 16 vCPUs (AMD EPYC).", "RPBE relaxation of the crystal, in VASP (3 atoms): 82 s on 16 vCPUs (AMD EPYC).", "RPBE single point of the closed cell, in VASP (15 atoms): 373 s on 16 vCPUs (AMD EPYC).", "RPBE single point of a slab, in VASP, 2 runs (15 atoms): 231 to 247 s each on 16 vCPUs (AMD EPYC).", "RPBE single point of a partly opened cut, in VASP (15 atoms): 263 s on 16 vCPUs (AMD EPYC).", "r²SCAN+rVV10 single point of the closed cell, in VASP (15 atoms): 679 s on 16 vCPUs (AMD EPYC).", "r²SCAN+rVV10 single point of a slab, in VASP, 2 runs (15 atoms): 508 to 576 s each on 16 vCPUs (AMD EPYC).", "r²SCAN+rVV10 single point of a partly opened cut, in VASP (15 atoms): 1,349 s on 16 vCPUs (AMD EPYC).", "a search of faces in a wider cell on the learned potential PET-MAD, 3 runs (30 to 60 atoms): 379 to 1,188 s each on 16 vCPUs (AMD EPYC).", "r²SCAN phonons and stiffness of the unstrained crystal, in VASP (24 atoms): 3,265 s on 32 vCPUs (AMD EPYC)."]}